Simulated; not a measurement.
{"formula": "BaCaCu10", "space_group": "Pmmm", "property": "electric field gradients and quadrupole couplings", "method": {"name": "r²SCAN", "program": "dft", "known_error": "In our tests on 74 crystals, 83 quadrupole couplings of various elements lay typically 10% from the measured ones, and within 25% four times in five, though small ones can be far off."}, "notes": ["The gradients are for atoms at rest. Vzz is the tensor's principal value of largest size. A coupling is the size of eQVzz/h, for the isotope's tabulated quadrupole moment Q (Stone, IAEA, INDC(NDS)-0833, 2021). A site's number counts its element's sites in the structure's order."], "caution": "Some of these results are doubtful; see the notes after them.", "structure": {"cell": {"a": 3.992, "b": 5.211, "c": 9.032}, "sites": [["Ba", "1a", 0, 0, 0], ["Ca", "1g", 0, 0.5, 0.5], ["Cu", "1d", 0.5, 0, 0.5], ["Cu", "1f", 0.5, 0.5, 0], ["Cu", "2q", 0, 0, 0.3428], ["Cu", "2r", 0, 0.5, 0.1792], ["Cu", "4v", 0.5, 0.257, 0.2629]], "relaxed_in": "r²SCAN", "starting_structure": "a calculated one from the Alexandria database"}, "values": {"sites": {"Ba": {"Vzz_1e21_V_per_m2": 12.5, "asymmetry": 0.04, "isotope": "137Ba", "quadrupole_coupling_size_MHz": 71.1, "highest_NQR_line_MHz": 35.6}, "Ca": {"Vzz_1e21_V_per_m2": 2.8, "asymmetry": 0.12, "isotope": "43Ca", "quadrupole_coupling_size_MHz": 2.77, "highest_NQR_line_MHz": 0.592}, "Cu1": {"Vzz_1e21_V_per_m2": 3.58, "asymmetry": 0.68, "Vzz_axis": "along b", "isotope": "63Cu", "quadrupole_coupling_size_MHz": 19.0, "highest_NQR_line_MHz": 10.2}, "Cu2": {"Vzz_1e21_V_per_m2": 6.71, "asymmetry": 0.62, "Vzz_axis": "along b", "isotope": "63Cu", "quadrupole_coupling_size_MHz": 35.7, "highest_NQR_line_MHz": 19.0}, "Cu3": {"Vzz_1e21_V_per_m2": -3.74, "asymmetry": 0.54, "Vzz_axis": "along a", "isotope": "63Cu", "quadrupole_coupling_size_MHz": 19.9, "highest_NQR_line_MHz": 10.4}, "Cu4": {"Vzz_1e21_V_per_m2": -3.98, "asymmetry": 0.11, "Vzz_axis": "along a", "isotope": "63Cu", "quadrupole_coupling_size_MHz": 21.2, "highest_NQR_line_MHz": 10.6}, "Cu5": {"Vzz_1e21_V_per_m2": 5.2, "asymmetry": 0.55, "Vzz_axis": "at 89° to its shortest bond (to Cu)", "isotope": "63Cu", "quadrupole_coupling_size_MHz": 27.7, "highest_NQR_line_MHz": 14.5}}}, "ground_state": {"method": "r²SCAN", "program": "dft", "energy_above_hull_meV_per_atom": 34, "magnetic_order": "none"}, "notes_on_the_results": {"notes": ["By Löwdin's projections, Cu2's d orbitals hold 9.78 electrons, and dxy + dx²−y² − (dxz + dyz)/2 − dz² is −0.01, with z along the axis of Vzz; Cu4's d orbitals hold 9.78 electrons, and dxy + dx²−y² − (dxz + dyz)/2 − dz² is +0.02, with z along the axis of Vzz; Cu5's d orbitals hold 9.78 electrons, and dxy + dx²−y² − (dxz + dyz)/2 − dz² is −0.02, with z along the axis of Vzz. These counts move charge from anions to cations, so they compare only between sites with like neighbours, and to about 0.03 electron. A positive imbalance makes Vzz more positive, but uneven p orbitals, which aren't counted, often outweigh it.", "At Ba and Ca, a coarser mesh of k-points may change the gradient by up to a quarter, or by 0.04 × 10²¹ V/m² where it is small."]}, "run_times": {"this_property": ["r²SCAN single point with electric field gradients (12 atoms, 990 k-points): 32 s on 16 vCPUs (AMD EPYC).", "r²SCAN single point with electric field gradients (12 atoms, 448 k-points): 59 s on 4 vCPUs (AMD EPYC).", "r²SCAN single point (12 atoms, 448 k-points): 73 s on 4 vCPUs (AMD EPYC).", "Together these used 17 vCPU-minutes."]}}